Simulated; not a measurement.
{"formula": "Sr2YCu2GaO7", "space_group": "Ima2", "property": "surface energy and band edges", "of": {"face": "(1 0 0)", "terminations": ["Sr, with O at 0.58 Å beneath it as cut", "Cu, with 2 O at 0.19 Å beneath it as cut"]}, "method": {"name": "r²SCAN on a slab", "program": "dft"}, "notes": ["The cut breaks 27.3 Sr–O (2.74 to 2.82 Å) and 6.8 Cu–O (2.41 Å) bonds per nm², for the two new faces together.", "The slab's two sides differ, so its energy and stress are their means, and any pair of numbers is in the order of the terminations.", "The slab is bare and stoichiometric. A learned potential (PET-OMat) chose its cut.", "The remaining notes are on the crystal's structure and ground state.", "r²SCAN can choose the wrong magnetic order, or give one to a crystal that really has none."], "caution": "Some of these results are doubtful; see the notes after them.", "values": {"mean_surface_energy_J_per_m2": null, "ionisation_energy_eV": null, "electron_affinity_eV": null}, "structure": {"cell": {"a": 22.901, "b": 5.462, "c": 5.369}, "sites": [["Sr", "8c", 0.1508, 0.0151, 0], ["Y", "4a", 0, 0, 0.0025], ["Cu", "8c", 0.0713, 0.5007, 0.0029], ["Ga", "4b", 0.25, 0.5699, 0.96], ["O", "4b", 0.25, 0.617, 0.6096], ["O", "8c", 0.062, 0.2466, 0.2497], ["O", "8c", 0.0644, 0.7474, 0.2556], ["O", "8c", 0.176, 0.0416, 0.5241]], "relaxed_in": "r²SCAN", "starting_structure": "a calculated one from the Materials Project", "slab": {"atoms": 52, "thickness_A": 22.9, "surface_cell": {"a": 5.37, "b": 5.46, "gamma": 90.0}}}, "ground_state": {"method": "r²SCAN", "program": "dft", "energy_above_hull_meV_per_atom": 0, "magnetic_order": "antiferromagnetic"}, "notes_on_the_results": {"notes": ["As cut, the slab seems to have an electric field inside, from a polar cut or from charge that passes between its sides, and it wasn't relaxed. Another termination of this face needn't have one. Such a field tilts a slab's levels, and makes its energy depend on its thickness. So its figures are unreliable, and none is given as a value.", "The remaining notes are on the crystal's structure and ground state.", "Without a U, the gap in r²SCAN of a compound with moments on an open d shell can be several times too narrow."], "on_the_method": {"known_error": "None applies, since it gives no value."}}, "run_times": {"this_property": ["The learned potential PET-OMat, first guess at the structure, which DFT may not use (26 atoms): 9 s on 4 vCPUs (AMD EPYC).", "The learned potential PET-OMat, screening and relaxations of candidate slabs, 7 runs: from 68 s (at most 96 atoms, 1 face) to 9.8 min (at most 200 atoms, 8 faces) on 16 vCPUs, summing to 21 min.", "r²SCAN single point, 30 runs (spin-polarised): from 28 s (26 atoms, 108 k-points) to 24 min (104 atoms, 32 k-points, cell with vacuum) on 16 vCPUs, summing to 3.2 h.", "r²SCAN single point, 7 runs (spin-polarised, cell with vacuum): from 14 min to 50 min (both of those: 130 atoms, 40 k-points) on 32 vCPUs (Intel Xeon), summing to 3.1 h.", "r²SCAN relaxation in a fixed cell, 6 runs (spin-polarised, cell with vacuum): from 2.3 min (78 atoms, 10 k-points, 7 steps) to 12 min (104 atoms, 15 k-points, 5 steps) on 16 vCPUs, summing to 41 min.", "r²SCAN relaxation in a fixed cell, 3 runs (spin-polarised, cell with vacuum): from 18 min (130 atoms, 21 k-points, 6 steps) to 26 min (156 atoms, 15 k-points, 5 steps) on 32 vCPUs (Intel Xeon), summing to 63 min.", "HSE06 single point with band energies (26 atoms, 25 k-points, bands at 5 k-points, spin-polarised): 88 s on 16 vCPUs (AMD EPYC).", "r²SCAN single point with band energies (26 atoms, 25 k-points, bands at 1 k-point, spin-polarised): 47 s on 4 vCPUs (Intel Xeon).", "r²SCAN single point with band energies (156 atoms, 32 k-points, bands at 17 k-points, spin-polarised, cell with vacuum): 38 min on 32 vCPUs (Intel Xeon).", "r²SCAN single point with band energies (26 atoms, 64 k-points, bands at 1 k-point, spin-polarised): 16 s on 16 vCPUs (AMD EPYC).", "HSE06 single point, 2 runs (78 atoms, 8 k-points, spin-polarised, cell with vacuum): 20 to 22 min each on 16 vCPUs (AMD EPYC).", "HSE06 single point (104 atoms, 6 k-points, spin-polarised, cell with vacuum): 22 min on 32 vCPUs (Intel Xeon).", "Together these used 242 vCPU-hours.", "These runs were for 8 cuts of its faces together."]}}